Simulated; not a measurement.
{"formula": "CdSiSb2", "space_group": "I-42d", "property": "point defect", "of": {"defect": "Li on Cd's site"}, "method": {"name": "HSE06 supercell at one k-point, with the atoms held where r²SCAN+rVV10 left them after a search in PBEsol, and corrected for its size", "program": "VASP 6.6.1, with our DFT code for the band gap and the permittivities, and pydefect 0.10.1 for the correction"}, "notes": ["Charges from +1 to −1 were calculated, in a supercell of 48 atoms whose images lie 11.6 Å apart. There, at one mean-value k-point, away from Γ, VASP relaxed eight defect structures with PBEsol, and then, with r²SCAN+rVV10, the best at each charge that the defect held. A relaxation stops, often at its first step in the second functional, once it is predicted to gain under 4 meV more in the first or 8 meV in the second, and that gain is counted. One that runs out of steps may have up to 50 meV left. The size correction (after Kumagai and Oba) uses a static permittivity of 16.0.", "Only the nearest neighbours are listed, so longer bonds may be left out.", "A shallow level's depth isn't the hybrid's own, since the model takes its mass and permittivity from the study in r²SCAN.", "The remaining notes are on the crystal's structure and ground state.", "Without spin–orbit coupling, a narrow gap in r²SCAN+rVV10 of a compound of Sb, Te, Hg or Tl can be too wide as well as too narrow.", "With spin–orbit coupling a gap in r²SCAN+rVV10 is usually too narrow, so it needn't be nearer the real one than the gap without."], "caution": "Some of these results are doubtful; see the notes after them.", "values": {"host_band_gap_eV": 0.94, "stable_charges": [0, -1], "transition_levels": [{"charges": "0/-1", "above_valence_band_eV": 0.01, "below_conduction_band_eV": 0.93, "kind": "shallow acceptor"}]}, "structure": {"cell": {"a": 6.318, "c": 11.984}, "sites": [["Cd", "4a", 0, 0, 0], ["Si", "4b", 0, 0, 0.5], ["Sb", "8d", 0.2788, 0.25, 0.125]], "relaxed_in": "r²SCAN+rVV10", "starting_structure": "a calculated one from the Alexandria database"}, "ground_state": {"method": "r²SCAN+rVV10", "program": "our DFT code", "energy_above_hull_meV_per_atom": 79, "magnetic_order": "none"}, "notes_on_the_results": {"notes": ["VASP then ran HSE06 on two of the defect's structures and on the perfect cell, with the atoms held. Those are the states that were stable in r²SCAN or might become so, and the hybrid hasn't tested any other charge. The valence-band top is the perfect cell's highest level, moved by r²SCAN's step from its k-point to the true top, and the gap of 0.9 eV is HSE06's by our DFT code. These values leave out spin–orbit coupling, which narrows the ground state's gap by 0.14 eV.", "As the Fermi level rises through the gap, the defect's charge goes from 0 to −1. (0/−1) is shallow: no deeper state of its hole was found, and a hydrogen-like model with a calculated band mass of 0.24 free-electron masses binds it by roughly 0.013 eV. No positive state was found to be stable in the gap.", "Counting from the valence-band top, the study from r²SCAN+rVV10's energies, in the same gap, has (0/−1) shallow, about 0.013 eV from the valence-band top by a hydrogen-like model.", "At a charge of −1, it has 4 Sb at 2.67 Å, where Cd had 4 Sb at 2.80 Å.", "In HSE06 some of the charge is in a band at a charge of 0, so that state is left out.", "These further numbers aren't settled. A state at a charge of 0 isn't counted, since some of the charge is in a band. If it is counted, then by HSE06's own states, at 0 and −1, (0/−1) lies 0.13 eV inside the valence band. The energy of so spread a hole depends on the cell. At its one k-point, the perfect crystal's highest filled level lies 0.38 eV below the valence-band top, and the hole gains up to 0.09 eV by exchange with itself."], "on_the_method": {"known_error": "Only two deep acceptors' levels were checked, which were 0.06 and 0.13 eV deeper than measured."}}, "run_times": {"this_property": ["Our DFT code, r²SCAN single point, 2 runs (8 atoms): 6 s (36 k-points) and 9 s (200 k-points) on 4 vCPUs (AMD EPYC).", "Our DFT code, r²SCAN single point with band energies, 2 runs (8 atoms, 5×5×5 k-mesh): 9 s (bands at 3 k-points) and 19 s (bands at 61 k-points) on 4 vCPUs (AMD EPYC).", "Our DFT code, HSE06 single point with band energies (8 atoms, 75 k-points, bands at 2 k-points): 62 s on 16 vCPUs (AMD EPYC).", "Our DFT code, r²SCAN single point with band energies (8 atoms, 75 k-points, bands at 4 k-points): 15 s on 4 vCPUs (Intel Xeon).", "Our DFT code, r²SCAN DFPT Γ-point phonons, permittivity and Born charges with their ground state (8 atoms, 200 k-points, further k-points of its own for the field's response): 1.9 min on 16 vCPUs (Intel Xeon).", "pydefect, finite-size charge corrections, 8 runs: 2 to 3 s each on 4 vCPUs (AMD EPYC), summing to 19 s.", "Its runs, timed or not, include those on the perfect crystal, and the semilocal search for the defect's structures."]}}